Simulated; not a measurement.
{"formula": "NaCuCdSe2", "space_group": "P2/c", "property": "band gap", "method": {"name": "HSE06, without phonons or spin–orbit coupling, but for the values that name the coupling", "program": "dft", "known_error": "In our tests on 80 compounds of Cu or Ag, HSE06 missed the measured gap by 0.35 eV on average, and was usually too narrow."}, "notes": ["Coordinates of k are in the reciprocal axes of the conventional cell."], "values": {"band_gap_eV": 2.45, "gap_type": "indirect", "valence_top_at": "zone-boundary point k = (0.5, 0.5, 0)", "conduction_bottom_at": "Γ", "least_direct_gap_eV": 2.76, "least_direct_gap_at": "Γ", "band_gap_with_spin_orbit_eV": 2.44}, "structure": {"cell": {"a": 6.903, "b": 4.875, "c": 7.297, "beta": 102.34}, "sites": [["Na", "2e", 0, 0.2975, 0.25], ["Cu", "2b", 0.5, 0.5, 0], ["Cd", "2f", 0.5, 0.9927, 0.25], ["Se", "4g", 0.2391, 0.2141, 0.9521]], "relaxed_in": "r²SCAN", "starting_structure": "a calculated one from the Alexandria database"}, "ground_state": {"method": "r²SCAN", "program": "dft", "energy_above_hull_meV_per_atom": 62, "band_gap_eV": 1.92, "magnetic_order": "none"}, "notes_on_the_results": {"notes": ["The gap with spin–orbit coupling is HSE06's, less the 0.01 eV that the coupling takes from the gap in r²SCAN on this structure."]}, "run_times": {"this_property": ["HSE06 single point with band energies (10 atoms, 50 k-points, bands at 8 k-points): 16 s on 16 vCPUs (AMD EPYC).", "r²SCAN+SOC single point with band energies (10 atoms, 40 k-points, with a search for the band edges over many further k-points): 8 s on 16 vCPUs (AMD EPYC).", "Together these used 6.4 vCPU-minutes.", "Of these, the runs added for a study of the band edges with spin–orbit coupling (methods run: r²SCAN+SOC) used 2.1 vCPU-minutes.", "A calculation may also rest on runs that weren't added for it."]}}